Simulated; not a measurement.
{"formula": "Sc6Rh7Al16", "space_group": "Fm-3m", "property": "surface energy and work function", "of": {"face": "(1 1 0)", "terminations": ["half a plane of Al, with 2 Sc at 0.35 Å beneath it as cut", "half a plane of Al, with Sc2Rh3Al8 at 1.44 Å beneath it as cut"]}, "method": {"name": "r²SCAN on a slab", "program": "dft", "known_error": "In our r²SCAN tests, work functions were 0.2 eV too low on average and up to 0.7 (37 faces of 16 crystals), and five elements' mean surface energies within 21% of measurement; compounds' are untested."}, "notes": ["The surface stress is rough: in our test on one face of a metal, it went from 0.8 to 1.9 N/m with the mesh and the thickness.", "The cut leaves half of one plane on each side, and a face that ends in a whole plane can have very different values.", "The cut breaks 14.0 Rh–Al (2.51 to 2.70 Å), 14.0 Sc–Al (2.95 to 3.00 Å), 13.1 Al–Al (2.75 to 2.95 Å), 7.5 Sc–Rh (3.12 Å) and 5.6 Sc–Sc (3.57 Å) bonds per nm², for the two new faces together.", "The slab's two sides differ, so its energy and stress are their means, and any pair of numbers is in the order of the terminations.", "The slab is bare and stoichiometric. A learned potential (PET-OMat) chose its cut and starting positions, from which r²SCAN relaxed it, with its middle held. A reconstruction may have been missed, and no other thickness was tried."], "values": {"mean_surface_energy_J_per_m2": 1.73, "work_function_eV": [4.03, 4.35], "mean_tensile_surface_stress_averaged_over_directions_N_per_m": 2.0, "outer_atoms_move_out_from_slab_middle_A": [{"Al": 0.0}, {"Al": -0.17}]}, "structure": {"cell": {"a": 12.3}, "sites": [["Sc", "24e", 0.2949, 0, 0], ["Rh", "4a", 0, 0, 0], ["Rh", "24d", 0, 0.25, 0.25], ["Al", "32f", 0.1197, 0.1197, 0.1197], ["Al", "32f", 0.3327, 0.3327, 0.3327]], "relaxed_in": "r²SCAN", "starting_structure": "a calculated one from the Materials Project", "slab": {"atoms": 87, "thickness_A": 13.0, "surface_cell": {"a": 8.7, "b": 12.3, "gamma": 90.0}}}, "ground_state": {"method": "r²SCAN", "program": "dft", "energy_above_hull_meV_per_atom": 4, "magnetic_order": "none"}, "notes_on_the_results": {"notes": ["Another cut of this face gives 1.67 J/m², as the mean of its two sides."]}, "run_times": {"this_property": ["The learned potential PET-OMat, first guess at the structure, which DFT may not use (29 atoms): 7 s on 4 vCPUs (AMD EPYC).", "The learned potential PET-OMat, screening and relaxations of candidate slabs, 4 runs: from 54 s (at most 112 atoms, 1 face) to 2.7 min (at most 200 atoms, 3 faces) on 16 vCPUs, summing to 6.8 min.", "r²SCAN relaxation in a fixed cell, 5 runs (cell with vacuum): from 45 s (58 atoms, 25 k-points, 5 steps) to 2.5 min (87 atoms, 15 k-points, 5 steps) on 16 vCPUs (AMD EPYC), summing to 6.0 min.", "r²SCAN single point, 8 runs: from 35 s (58 atoms, 49 k-points, cell with vacuum) to 2.2 min (87 atoms, 35 k-points, cell with vacuum) on 16 vCPUs (AMD EPYC), summing to 8.6 min.", "Together these used 5.7 vCPU-hours.", "These runs were for 5 cuts of its faces together."]}}